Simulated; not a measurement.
{"formula": "Na2Ti2Sb2O", "space_group": "I4/mmm", "property": "the elastic constants, and the bulk, shear and Young's moduli, in a hybrid", "method": {"name": "small strains in a hybrid, starting from the crystal as relaxed in HSEsol", "program": "dft", "run_in": "HSEsol", "as_run": ["There are no elastic constants in HSEsol. A strained cell's energy doesn't fit a stress that is linear in the strain, as happens near an instability. That was in r²SCAN at HSEsol's lattice, where the cells are first relaxed, so none was run in HSEsol."], "in_general": "The crystal is strained slightly along each independent direction, in the hybrid that relaxed it and its own magnetic order. Each cell's atoms are relaxed on a coarse k-mesh, and r²SCAN's change of stress on a fine one corrects for that, except in a magnetic or correlated insulator, or where a strain nearly closes r²SCAN's gap. The moduli are Hill's means at 0 K. The DFT code relaxes the crystal and each strained cell's atoms, and gives the stresses. Our own scripts combine them and fit the constants."}, "values": {"bulk_modulus_in_GPa": null, "shear_modulus_in_GPa": null, "Young's_modulus_in_GPa": null}, "structure": {"cell": {"a": 4.121, "c": 16.453}, "sites": [["Na", "4e", 0, 0, 0.1824], ["Ti", "4c", 0, 0.5, 0], ["Sb", "4e", 0, 0, 0.3797], ["O", "2a", 0, 0, 0]], "relaxed_in": "HSEsol", "starting_structure": "a measured one from the Crystallography Open Database"}, "notes_on_the_results": {"notes": ["There are no elastic constants in HSEsol. A strained cell's energy doesn't fit a stress that is linear in the strain, as happens near an instability. That was in r²SCAN at HSEsol's lattice, where the cells are first relaxed, so none was run in HSEsol."], "on_the_method": {"caveats": ["Its ground state is ferrimagnetic by opposed spins, unequal in size or number, on sites that are all alike in the starting structure."]}}, "run_times": {"this_calculation": ["r²SCAN relaxation in a fixed cell for the elastic constants, 16 runs (28 atoms, 6×6×6 k-mesh, spin-polarised): from 8.1 min (5 steps) to 47 min (6 steps) on 16 vCPUs, summing to 6.3 h."]}}